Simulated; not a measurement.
{"formula": "BaCa5Zn4", "space_group": "P4/mmm", "property": "Bader charges", "method": {"name": "r²SCAN, with Bader's analysis of the density", "program": "our DFT code", "known_error": "In our tests on over 100 crystals, our DFT code's and VASP's mean charges of an element differed by 0.01 e in the median, and by about 0.3 e at most, in perchlorates, where our DFT code's match a calculation with all the electrons."}, "notes": ["Sites are numbered by element in the order of the structure's list, and are given only where an element's atoms differ by 0.05 e or more.", "A Bader charge is not an oxidation state: in a salt it's usually smaller, and in an alloy it also counts how the atoms share the space.", "Our own script averages the atoms' charges, and gives any maximum of the density on a bond between two like atoms of a non-metal or metalloid to those atoms.", "Electrons between the atoms, as in an electride, count as an atom's unless the density has a maximum there."], "caution": "Some of these results are doubtful; see the notes after them.", "structure": {"cell": {"a": 3.715, "c": 21.235}, "sites": [["Ba", "1a", 0, 0, 0], ["Ca", "1d", 0.5, 0.5, 0.5], ["Ca", "2h", 0.5, 0.5, 0.162], ["Ca", "2h", 0.5, 0.5, 0.3306], ["Zn", "2g", 0, 0, 0.2448], ["Zn", "2g", 0, 0, 0.416]], "relaxed_in": "r²SCAN", "starting_structure": "a calculated one from the Alexandria database"}, "values": {"mean_charges_e": {"Ba": null, "Ca": 1.18, "Zn": -1.45}, "charges_of_unlike_sites_e": {"Ca1": 1.29, "Ca2": 1.01, "Ca3": 1.3, "Zn1": -1.6, "Zn2": -1.31}, "mean_basin_volumes_Å3": {"Ba": 46.1, "Ca": 18.6, "Zn": 36.8}, "electrons_outside_the_atoms_per_formula_unit": null}, "ground_state": {"method": "r²SCAN", "program": "our DFT code", "energy_above_hull_meV_per_atom": 32, "magnetic_order": "none"}, "notes_on_the_results": {"notes": ["The density has maxima away from the nuclei, whose 0.35 electrons per formula unit belong to no atom.", "Some are so faint that a small change of the density could remove them. Ba has +0.26 e with them and about −0.03 without, so its charge is not settled.", "The basins leave out 2% of the cell, where the density is under 0.001 electrons per bohr³ or belongs to no atom."]}, "run_times": {"this_property": ["Our DFT code, r²SCAN single point with Bader charges (10 atoms, 507 k-points): 31 s on 4 vCPUs (AMD EPYC)."]}}